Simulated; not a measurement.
{"formula": "NbRuGe", "space_group": "P-62m", "property": "electric field gradients and quadrupole couplings", "method": {"name": "r²SCAN", "program": "dft", "known_error": "In our tests on 74 crystals, 83 quadrupole couplings of various elements lay typically 10% from the measured ones, and within 25% four times in five, though small ones can be far off."}, "notes": ["The gradients are for atoms at rest. Vzz is the tensor's principal value of largest size. A coupling is the size of eQVzz/h, for the isotope's tabulated quadrupole moment Q (Stone, IAEA, INDC(NDS)-0833, 2021). A site's number counts its element's sites in the structure's order."], "caution": "Some of these results are doubtful; see the notes after them.", "values": {"sites": {"Nb": {"Vzz_1e21_V_per_m2": -3.6, "asymmetry": 0.08, "Vzz_axis": "at right angles to c (towards a neighbouring Ge)", "isotope": "93Nb", "quadrupole_coupling_size_MHz": 27.9, "highest_NQR_line_MHz": 4.64}, "Ru": {"Vzz_1e21_V_per_m2": -2.04, "asymmetry": 0.32, "isotope": "101Ru", "quadrupole_coupling_size_MHz": 22.7, "highest_NQR_line_MHz": 6.68}, "Ge1": {"Vzz_1e21_V_per_m2": -7.1, "asymmetry": 0.0, "isotope": "73Ge", "quadrupole_coupling_size_MHz": 33.6, "highest_NQR_line_MHz": 5.61}, "Ge2": {"Vzz_1e21_V_per_m2": 1.65, "asymmetry": 0.0, "isotope": "73Ge", "quadrupole_coupling_size_MHz": 7.84, "highest_NQR_line_MHz": 1.31}}}, "structure": {"cell": {"a": 6.475, "c": 3.818}, "sites": [["Nb", "3f", 0.421, 0, 0], ["Ru", "3g", 0.754, 0, 0.5], ["Ge", "1a", 0, 0, 0], ["Ge", "2d", "1/3", "2/3", 0.5]], "relaxed_in": "r²SCAN", "starting_structure": "a calculated one from the Alexandria database"}, "ground_state": {"method": "r²SCAN", "program": "dft", "energy_above_hull_meV_per_atom": 24, "magnetic_order": "none"}, "notes_on_the_results": {"notes": ["Among the atoms of Nb, Vzz lies along 3 different directions.", "By Löwdin's projections, Nb's d orbitals hold 4.22 electrons, and dxy + dx²−y² − (dxz + dyz)/2 − dz² is +0.04, with z along the axis of Vzz. These counts move charge from anions to cations, so they compare only between sites with like neighbours, and to about 0.03 electron. A positive imbalance makes Vzz more positive, but uneven p orbitals, which aren't counted, often outweigh it.", "At Ru, Ge1 and Ge2, a coarser mesh of k-points may change the gradient by up to a quarter, or by 0.04 × 10²¹ V/m² where it is small.", "The remaining notes are on the crystal's structure and ground state.", "The crystal lies 24 meV per atom above another structure of this formula, one built by analogy with a form of NbRuSi, in space group Ima2."]}, "run_times": {"this_property": ["r²SCAN single point with electric field gradients (9 atoms, 3,549 k-points): 23 s on 16 vCPUs (Intel Xeon).", "r²SCAN single point with electric field gradients (9 atoms, 1,700 k-points): 87 s on 4 vCPUs (Intel Xeon).", "r²SCAN single point (9 atoms, 832 k-points): 68 s on 4 vCPUs (Intel Xeon).", "Together these used 16 vCPU-minutes."]}}